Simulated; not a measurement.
{"formula": "LaAgSb2", "space_group": "P4/nmm", "property": "surface energy and work function", "of": {"face": "(0 0 1)", "termination": "half a plane of Sb, with La at 2.62 Å beneath it as cut"}, "method": {"name": "r²SCAN+rVV10 on a slab", "program": "dft", "known_error": "In our r²SCAN tests, work functions were 0.2 eV too low on average and up to 0.7 (37 faces of 16 crystals), and five elements' mean surface energies within 21% of measurement; compounds' are untested."}, "notes": ["The surface stress is rough: in our test on one face of a metal, it went from 0.8 to 1.9 N/m with the mesh and the thickness.", "The cut leaves half of one plane on each side, and a face that ends in a whole plane can have very different values.", "The cut breaks 20.8 La–Sb (3.42 Å) and 10.4 Sb–Sb (3.10 Å) bonds per nm², for the two new faces together.", "The slab is bare and stoichiometric. A learned potential (PET-OMat) chose its cut and starting positions, from which r²SCAN+rVV10 relaxed it. A reconstruction may have been missed, and no other thickness was tried.", "The values leave out spin–orbit coupling."], "caution": "Some of these results are doubtful; see the notes after them.", "values": {"surface_energy_J_per_m2": 1.07, "work_function_eV": null, "tensile_surface_stress_averaged_over_directions_N_per_m": 0.0, "outer_atoms_move_out_from_slab_middle_A": {"Sb": {"least": -0.23, "greatest": 0.16}}}, "structure": {"origin_choice": 2, "cell": {"a": 4.388, "c": 10.976}, "sites": [["La", "2c", 0.25, 0.25, 0.2612], ["Ag", "2a", 0.75, 0.25, 0], ["Sb", "2b", 0.75, 0.25, 0.5], ["Sb", "2c", 0.25, 0.25, 0.832]], "relaxed_in": "r²SCAN+rVV10", "starting_structure": "a calculated one from the Materials Project", "slab": {"atoms": 16, "thickness_A": 11.0, "surface_cell": {"a": 4.39, "b": 8.78, "gamma": 90.0}}}, "ground_state": {"method": "r²SCAN+rVV10", "program": "dft", "energy_above_hull_meV_per_atom": 0, "magnetic_order": "none"}, "notes_on_the_results": {"notes": ["The crystal has next to no gap, but the slab has one of 0.33 eV, and its Fermi level is taken at the middle of that. So its levels are unreliable, and aren't given as values.", "Another cut of this face gives 1.26 J/m², as the mean of its two sides."]}, "run_times": {"this_property": ["The learned potential PET-OMat, first guess at the structure, which DFT may not use (8 atoms): 11 s on 4 vCPUs (AMD EPYC).", "The learned potential PET-OMat, screening and relaxations of candidate slabs, 4 runs (at most 112 atoms): from 18 s (1 face) to 1.7 min (12 faces) on 16 vCPUs, summing to 3.2 min.", "r²SCAN+rVV10 relaxation in a fixed cell, 4 runs (cell with vacuum): from 16 s (8 atoms, 81 k-points, 5 steps) to 58 s (24 atoms, 36 k-points, 6 steps) on 16 vCPUs (AMD EPYC), summing to 2.3 min.", "r²SCAN+rVV10 single point, 7 runs: from 13 s (8 atoms, 1,014 k-points) to 37 s (24 atoms, 52 k-points, cell with vacuum) on 16 vCPUs (AMD EPYC), summing to 2.9 min.", "r²SCAN+rVV10 single point (8 atoms, 169 k-points, cell with vacuum): 20 s on 4 vCPUs (AMD EPYC).", "r²SCAN+rVV10 single point with band energies (16 atoms, 91 k-points, bands at 26 k-points, cell with vacuum): 36 s on 16 vCPUs (AMD EPYC).", "Together these used 2.4 vCPU-hours.", "These runs were for 4 cuts of its faces together."]}}